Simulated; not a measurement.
{"material": "amorphous Ga₀.₈Zr₀.₂O₁.₆ on SiGe₃", "family": "amorphous insulators on silicon, germanium and other cubic channels", "design": {"channel": "SiGe3", "host": "Ga", "guest": "Zr", "share": 0.2, "nitrogen": 0}, "what": "one periodic stack of amorphous Ga₀.₈Zr₀.₂O₁.₆ and SiGe₃(001), with two interfaces", "formula": "Ga44Zr11Ge64O104Si24", "method": "A stack is periodic, with two abrupt interfaces on SiGe₃(001), and has no native oxide, interlayer, hydrogen or fixed charge. The insulator has just enough extra anions to take the electrons of the faces' cut bonds. The channel is an unstrained, ordered cell of eight atoms, and not a random alloy. The insulator was melted and quenched between the faces by the learned potential PET-MAD, with every mass set to 25 u, under restraints that keep the channel whole, its back bonds free of anions, the anions apart and the film unpolarised. Then r²SCAN relaxed it for up to about eight steps at one k-point, with the channel's inner planes held, and lined up the two sides by the potentials at their atoms. The insulator's edges are medians over 6 cells of the glass alone, which PET-MAD quenched and r²SCAN relaxed. They are from PBE0 with 1/ε∞ of exact exchange, in one snapshot of PET-MAD's zero-point and 300 K vibrations. The channel's edges are HSE06's at r²SCAN's lattice, with the valence edge raised as spin–orbit coupling raises r²SCAN's. The code is our DFT code, but for the channel's lattice and spin–orbit shift and the glass's ε∞, which are VASP's.", "check_against_measurements": {"summary": "This method failed its check, against internal photoemission from one group on 12 channels and photoemission from seven groups on silicon. Between channels, a change in the insulator's conduction edge over the channel's valence edge was 0.68 eV off (root mean square), where 0.5 was allowed and predicting no change gives 0.70. A change of insulator was 0.69 eV off for electrons, against 0.64, and 0.87 for holes, against 0.92. Without silica, both were about twice as far off as predicting no change. Against internal photoemission, the conduction edges of insulators other than silica lay 0.5 eV too low on silicon, on average, and 0.5 eV too high on germanium. Barriers for holes were 0.7 eV too high on average, and Al₂O₃'s and HfO₂'s on silicon 0.9 to 2.3 eV too high. Nine of the alloy channels weren't compared, SiGe among them. The channel's gap, which the barrier for electrons subtracts, is unchecked, as are the density, the permittivity and the bonds.", "properties": {}}, "caveats": ["The potential feels no long-range field, and it sets where the ions near the interface end up, and so the interface's dipole. Melting eight pairs again in r²SCAN moved their mean barriers by up to 0.7 eV, and the standard errors leave that out.", "A stack has a gap if r²SCAN gives it over 0.3 eV at its one k-point. The others are averaged in, and the mean is unsound if they are the majority.", "By our own rule, a cell is partly crystallised if its cations' strongest Bragg peak is over half a perfect crystal's. Glassy ones have 0.15 to 0.4 of it, and some lie between.", "The hybrid's gaps of these glasses can miss those of real films by about 2 eV either way. Silica's is 9.9 eV against a measured 8.9 (Afanas'ev and Stesmans, 2000)."], "this_stack": {"electron_barrier_ev": 0.764, "hole_barrier_ev": 3.546, "r2scan_gap_at_one_k_point_ev": 1.087}, "mean_of_all_stacks": {"electron_barrier_ev": 0.645, "hole_barrier_ev": 3.663, "percent_with_a_gap": 90.0}, "partly_crystallised": false, "strongest_bragg_peak_of_the_cations": 0.207, "mean_atom_of_the_channel_faces": {"bonds_to_insulator_anions": 2.125, "bonds_to_insulator_cations": 0.0, "bonds_along_the_face": 0.0, "share_with_under_four_bonds": 0.0}, "largest_force_left_ev_angstrom": 0.032, "quench_ps": 14.1, "structure_from_learned_potential": {"lattice_angstrom": [[11.229, 0.0, 0.0], [0.0, 11.229, 0.0], [0.0, 0.0, 32.091]], "sites_fractional": [["Ge", 0.9718, 0.9694, 0.4293], ["Ge", 0.267, 0.2535, 0.435], ["Ge", 0.9737, 0.4778, 0.4341], ["Ge", 0.2482, 0.7788, 0.4546], ["Ge", 0.5016, 0.9748, 0.442], ["Ge", 0.7632, 0.2669, 0.4335], ["Ge", 0.4728, 0.4779, 0.4337], ["Ge", 0.7745, 0.7548, 0.4273], ["Ge", 0.3826, 0.1119, 0.3953], ["Ge", 0.358, 0.6361, 0.397], ["Ge", 0.8681, 0.122, 0.3901], ["Ge", 0.8805, 0.615, 0.3859], ["Si", 0.1256, 0.3719, 0.3941], ["Si", 0.1319, 0.8673, 0.3952], ["Si", 0.6249, 0.3792, 0.3923], ["Si", 0.627, 0.8705, 0.3917], ["Si", 0.2497, 0.9951, 0.3519], ["Si", 0.2483, 0.5001, 0.3518], ["Si", 0.7435, 0.9981, 0.3493], ["Si", 0.7446, 0.4971, 0.3481], ["Ge", 0.0024, 0.2488, 0.3503], ["Ge", 0.0085, 0.7498, 0.3492], ["Ge", 0.5021, 0.2481, 0.3511], ["Ge", 0.4967, 0.7448, 0.351], ["Ge", 0.1264, 0.1236, 0.3062], ["Ge", 0.3736, 0.3764, 0.3062], ["Ge", 0.1264, 0.6236, 0.3062], ["Ge", 0.3736, 0.8764, 0.3062], ["Ge", 0.6264, 0.1236, 0.3062], ["Ge", 0.8736, 0.3764, 0.3062], ["Ge", 0.6264, 0.6236, 0.3062], ["Ge", 0.8736, 0.8764, 0.3062], ["Ge", 0.0014, 0.9986, 0.2615], ["Ge", 0.2486, 0.2514, 0.2615], ["Ge", 0.0014, 0.4986, 0.2615], ["Ge", 0.2486, 0.7514, 0.2615], ["Ge", 0.5014, 0.9986, 0.2615], ["Ge", 0.7486, 0.2514, 0.2615], ["Ge", 0.5014, 0.4986, 0.2615], ["Ge", 0.7486, 0.7514, 0.2615], ["Ge", 0.3736, 0.1236, 0.2177], ["Ge", 0.3736, 0.6236, 0.2177], ["Ge", 0.8736, 0.1236, 0.2177], ["Ge", 0.8736, 0.6236, 0.2177], ["Si", 0.1264, 0.3764, 0.2177], ["Si", 0.1264, 0.8764, 0.2177], ["Si", 0.6264, 0.3764, 0.2177], ["Si", 0.6264, 0.8764, 0.2177], ["Si", 0.2486, 0.9986, 0.175], ["Si", 0.2486, 0.4986, 0.175], ["Si", 0.7486, 0.9986, 0.175], ["Si", 0.7486, 0.4986, 0.175], ["Ge", 0.0014, 0.2514, 0.175], ["Ge", 0.0014, 0.7514, 0.175], ["Ge", 0.5014, 0.2514, 0.175], ["Ge", 0.5014, 0.7514, 0.175], ["Ge", 0.1264, 0.1236, 0.1312], ["Ge", 0.3736, 0.3764, 0.1312], ["Ge", 0.1264, 0.6236, 0.1312], ["Ge", 0.3736, 0.8764, 0.1312], ["Ge", 0.6264, 0.1236, 0.1312], ["Ge", 0.8736, 0.3764, 0.1312], ["Ge", 0.6264, 0.6236, 0.1312], ["Ge", 0.8736, 0.8764, 0.1312], ["Ge", 0.0048, 0.9991, 0.0833], ["Ge", 0.2485, 0.2517, 0.0826], ["Ge", 0.0045, 0.5025, 0.0846], ["Ge", 0.2429, 0.7549, 0.0844], ["Ge", 0.5046, 0.0017, 0.0843], ["Ge", 0.7488, 0.2507, 0.0857], ["Ge", 0.4988, 0.5029, 0.0886], ["Ge", 0.746, 0.7522, 0.085], ["Ge", 0.3835, 0.1281, 0.0379], ["Ge", 0.357, 0.6071, 0.0454], ["Ge", 0.8747, 0.1253, 0.0404], ["Ge", 0.8711, 0.6249, 0.0415], ["Si", 0.139, 0.3949, 0.0377], ["Si", 0.1249, 0.8783, 0.0349], ["Si", 0.6293, 0.3886, 0.0463], ["Si", 0.6297, 0.8795, 0.0388], ["Si", 0.2881, 0.974, 0.9963], ["Si", 0.2655, 0.4592, 0.979], ["Si", 0.7718, 0.9868, 0.9954], ["Si", 0.7547, 0.492, 0.9994], ["Ge", 0.9765, 0.2877, 0.9996], ["Ge", 0.9643, 0.7642, 0.9925], ["Ge", 0.4992, 0.2932, 0.9976], ["Ge", 0.4814, 0.7465, 0.0043], ["O", 0.5547, 0.991, 0.4954], ["O", 0.2347, 0.1035, 0.792], ["O", 0.5658, 0.1633, 0.7073], ["O", 0.5558, 0.9596, 0.8977], ["Zr", 0.2701, 0.2123, 0.8432], ["Ga", 0.0845, 0.5438, 0.6051], ["O", 0.41, 0.2804, 0.5391], ["O", 0.9225, 0.6891, 0.8466], ["O", 0.3716, 0.0259, 0.6326], ["O", 0.0488, 0.2285, 0.7337], ["O", 0.6854, 0.1795, 0.4695], ["O", 0.3751, 0.3608, 0.4518], ["Zr", 0.9052, 0.1519, 0.7545], ["Zr", 0.4403, 0.533, 0.8443], ["O", 0.2414, 0.5971, 0.9663], ["O", 0.5758, 0.1268, 0.5701], ["Ga", 0.3469, 0.4205, 0.7559], ["O", 0.956, 0.6772, 0.9472], ["O", 0.7044, 0.6046, 0.5563], ["O", 0.4593, 0.9769, 0.7234], ["O", 0.8682, 0.3712, 0.4544], ["O", 0.4474, 0.6771, 0.8007], ["Ga", 0.2997, 0.616, 0.6811], ["O", 0.0019, 0.941, 0.8474], ["Ga", 0.6731, 0.2378, 0.5994], ["O", 0.1529, 0.8635, 0.6102], ["O", 0.9509, 0.2958, 0.6115], ["O", 0.8305, 0.3711, 0.9827], ["O", 0.1594, 0.0774, 0.8709], ["Ga", 0.6274, 0.6189, 0.5046], ["O", 0.3298, 0.8797, 0.8859], ["O", 0.5882, 0.6797, 0.8685], ["O", 0.0607, 0.9944, 0.5504], ["O", 0.8837, 0.9537, 0.6251], ["O", 0.2007, 0.1965, 0.5723], ["Ga", 0.3978, 0.0113, 0.9093], ["Ga", 0.6638, 0.1154, 0.5208], ["O", 0.4008, 0.1577, 0.8852], ["O", 0.701, 0.5564, 0.959], ["O", 0.1781, 0.4056, 0.6132], ["O", 0.4058, 0.5009, 0.661], ["O", 0.8263, 0.7563, 0.6952], ["Ga", 0.8254, 0.904, 0.5736], ["Ga", 0.5914, 0.5958, 0.92], ["Ga", 0.0136, 0.6629, 0.8949], ["O", 0.3591, 0.8467, 0.984], ["O", 0.8019, 0.258, 0.7244], ["Ga", 0.1704, 0.9017, 0.862], ["Ga", 0.2866, 0.6945, 0.7837], ["O", 0.7512, 0.2774, 0.5516], ["O", 0.1378, 0.7717, 0.8982], ["O", 0.3851, 0.3565, 0.8562], ["O", 0.489, 0.444, 0.7845], ["Zr", 0.3863, 0.1486, 0.5775], ["O", 0.247, 0.0654, 0.7137], ["O", 0.2663, 0.6407, 0.4789], ["O", 0.8476, 0.7993, 0.7815], ["O", 0.7313, 0.1555, 0.6443], ["O", 0.6254, 0.6354, 0.643], ["Ga", 0.1277, 0.4587, 0.8278], ["Ga", 0.087, 0.3733, 0.9129], ["O", 0.5786, 0.2784, 0.9485], ["O", 0.4137, 0.8236, 0.5788], ["Ga", 0.5947, 0.8405, 0.859], ["O", 0.9585, 0.495, 0.557], ["Zr", 0.6034, 0.0383, 0.7579], ["O", 0.7223, 0.0685, 0.9568], ["O", 0.0191, 0.5705, 0.4745], ["O", 0.3519, 0.6097, 0.8893], ["Ga", 0.753, 0.0018, 0.6602], ["Ga", 0.3969, 0.4359, 0.5254], ["O", 0.0322, 0.0473, 0.4727], ["Ga", 0.6466, 0.4487, 0.7677], ["O", 0.2061, 0.8371, 0.8086], ["O", 0.2798, 0.8014, 0.737], ["O", 0.1349, 0.6519, 0.561], ["O", 0.6285, 0.8981, 0.661], ["O", 0.3325, 0.0113, 0.5354], ["O", 0.872, 0.8616, 0.4515], ["O", 0.2169, 0.3656, 0.9451], ["O", 0.3845, 0.8708, 0.4639], ["O", 0.861, 0.1199, 0.8944], ["O", 0.9895, 0.6328, 0.741], ["O", 0.8428, 0.3742, 0.8837], ["Zr", 0.5647, 0.7184, 0.5867], ["O", 0.2999, 0.5695, 0.7358], ["Ga", 0.995, 0.1022, 0.8601], ["Ga", 0.671, 0.7542, 0.6809], ["Ga", 0.8798, 0.3568, 0.8286], ["O", 0.2303, 0.3423, 0.7897], ["O", 0.0361, 0.8602, 0.6898], ["Ga", 0.2009, 0.2186, 0.7473], ["O", 0.7257, 0.3476, 0.8046], ["O", 0.2892, 0.0403, 0.952], ["O", 0.5961, 0.8718, 0.8001], ["O", 0.9969, 0.2508, 0.5234], ["O", 0.6506, 0.2008, 0.8788], ["Ga", 0.6618, 0.2016, 0.8213], ["Zr", 0.7889, 0.2674, 0.9249], ["O", 0.753, 0.894, 0.8692], ["O", 0.2232, 0.4299, 0.5177], ["O", 0.9857, 0.2703, 0.9425], ["O", 0.63, 0.3562, 0.6367], ["Ga", 0.8998, 0.341, 0.561], ["O", 0.7945, 0.0054, 0.7175], ["Ga", 0.7126, 0.0296, 0.8998], ["O", 0.0729, 0.5145, 0.8841], ["O", 0.172, 0.8485, 0.501], ["Ga", 0.6828, 0.2703, 0.6875], ["O", 0.0065, 0.9849, 0.7577], ["O", 0.5583, 0.7294, 0.7233], ["Zr", 0.9958, 0.6837, 0.6838], ["O", 0.7176, 0.6441, 0.4603], ["O", 0.9222, 0.7791, 0.5559], ["Ga", 0.0476, 0.9649, 0.6423], ["O", 0.2187, 0.1809, 0.4832], ["O", 0.3726, 0.7609, 0.6605], ["Zr", 0.301, 0.7274, 0.9266], ["Ga", 0.1629, 0.2811, 0.526], ["Ga", 0.5018, 0.2957, 0.8957], ["O", 0.4186, 0.5107, 0.5761], ["O", 0.2516, 0.5615, 0.8166], ["Ga", 0.4257, 0.8258, 0.711], ["Ga", 0.8949, 0.628, 0.7894], ["Ga", 0.8771, 0.8458, 0.8362], ["O", 0.6811, 0.8388, 0.5815], ["O", 0.8647, 0.8873, 0.9782], ["Ga", 0.1446, 0.5741, 0.5099], ["O", 0.5165, 0.5002, 0.4888], ["O", 0.1062, 0.1098, 0.6489], ["O", 0.152, 0.6159, 0.6568], ["O", 0.9378, 0.6162, 0.6254], ["O", 0.4916, 0.6982, 0.9501], ["Ga", 0.1835, 0.0166, 0.509], ["O", 0.3872, 0.2553, 0.6308], ["O", 0.5279, 0.737, 0.5222], ["Ga", 0.8947, 0.8776, 0.7331], ["O", 0.7171, 0.5966, 0.7808], ["O", 0.1254, 0.3109, 0.8607], ["O", 0.8067, 0.0299, 0.5352], ["Ga", 0.4394, 0.8829, 0.5232], ["O", 0.5251, 0.1486, 0.7956], ["Ga", 0.0896, 0.8174, 0.5565], ["Ga", 0.3159, 0.8749, 0.6213], ["Ga", 0.099, 0.2415, 0.6176], ["Zr", 0.3942, 0.1332, 0.686], ["Zr", 0.183, 0.955, 0.7587], ["Ga", 0.5713, 0.4908, 0.6631], ["Ga", 0.9532, 0.0911, 0.5221], ["Ga", 0.3464, 0.4123, 0.6161], ["O", 0.4054, 0.4202, 0.9843], ["O", 0.752, 0.0875, 0.7936], ["O", 0.5599, 0.4588, 0.889], ["O", 0.3324, 0.288, 0.719], ["O", 0.9698, 0.4741, 0.8048], ["O", 0.6344, 0.4287, 0.7112], ["Ga", 0.8643, 0.625, 0.5716], ["O", 0.947, 0.2077, 0.817], ["Ga", 0.597, 0.716, 0.7801]]}, "structure_after_r2scan": {"lattice_angstrom": [[11.229, 0.0, 0.0], [0.0, 11.229, 0.0], [0.0, 0.0, 32.091]], "sites_fractional": [["Ge", 0.9705, 0.97, 0.4303], ["Ge", 0.2699, 0.2561, 0.4364], ["Ge", 0.9741, 0.4748, 0.4376], ["Ge", 0.2548, 0.7686, 0.4506], ["Ge", 0.4974, 0.9716, 0.4415], ["Ge", 0.7601, 0.2672, 0.4347], ["Ge", 0.4768, 0.4784, 0.4362], ["Ge", 0.7746, 0.7563, 0.431], ["Ge", 0.3818, 0.1138, 0.396], ["Ge", 0.3637, 0.6338, 0.3974], ["Ge", 0.8664, 0.1225, 0.3915], ["Ge", 0.8802, 0.615, 0.3895], ["Si", 0.126, 0.3726, 0.3962], ["Si", 0.1288, 0.869, 0.3963], ["Si", 0.6257, 0.3802, 0.3932], ["Si", 0.6284, 0.8694, 0.3931], ["Si", 0.2491, 0.9952, 0.352], ["Si", 0.2486, 0.5001, 0.3522], ["Si", 0.7438, 0.9979, 0.3495], ["Si", 0.7464, 0.4991, 0.3488], ["Ge", 0.0026, 0.2492, 0.3509], ["Ge", 0.0069, 0.7483, 0.3498], ["Ge", 0.503, 0.2492, 0.3511], ["Ge", 0.4983, 0.7457, 0.3508], ["Ge", 0.1264, 0.1236, 0.3062], ["Ge", 0.3736, 0.3764, 0.3062], ["Ge", 0.1264, 0.6236, 0.3062], ["Ge", 0.3736, 0.8764, 0.3062], ["Ge", 0.6264, 0.1236, 0.3062], ["Ge", 0.8736, 0.3764, 0.3062], ["Ge", 0.6264, 0.6236, 0.3062], ["Ge", 0.8736, 0.8764, 0.3062], ["Ge", 0.0014, 0.9986, 0.2615], ["Ge", 0.2486, 0.2514, 0.2615], ["Ge", 0.0014, 0.4986, 0.2615], ["Ge", 0.2486, 0.7514, 0.2615], ["Ge", 0.5014, 0.9986, 0.2615], ["Ge", 0.7486, 0.2514, 0.2615], ["Ge", 0.5014, 0.4986, 0.2615], ["Ge", 0.7486, 0.7514, 0.2615], ["Ge", 0.3736, 0.1236, 0.2177], ["Ge", 0.3736, 0.6236, 0.2177], ["Ge", 0.8736, 0.1236, 0.2177], ["Ge", 0.8736, 0.6236, 0.2177], ["Si", 0.1264, 0.3764, 0.2177], ["Si", 0.1264, 0.8764, 0.2177], ["Si", 0.6264, 0.3764, 0.2177], ["Si", 0.6264, 0.8764, 0.2177], ["Si", 0.2486, 0.9986, 0.175], ["Si", 0.2486, 0.4986, 0.175], ["Si", 0.7486, 0.9986, 0.175], ["Si", 0.7486, 0.4986, 0.175], ["Ge", 0.0014, 0.2514, 0.175], ["Ge", 0.0014, 0.7514, 0.175], ["Ge", 0.5014, 0.2514, 0.175], ["Ge", 0.5014, 0.7514, 0.175], ["Ge", 0.1264, 0.1236, 0.1312], ["Ge", 0.3736, 0.3764, 0.1312], ["Ge", 0.1264, 0.6236, 0.1312], ["Ge", 0.3736, 0.8764, 0.1312], ["Ge", 0.6264, 0.1236, 0.1312], ["Ge", 0.8736, 0.3764, 0.1312], ["Ge", 0.6264, 0.6236, 0.1312], ["Ge", 0.8736, 0.8764, 0.1312], ["Ge", 0.9997, 0.0023, 0.0841], ["Ge", 0.2444, 0.2537, 0.0835], ["Ge", 0.0, 0.5048, 0.0855], ["Ge", 0.2422, 0.7563, 0.0853], ["Ge", 0.5011, 0.0037, 0.0851], ["Ge", 0.7453, 0.2535, 0.0864], ["Ge", 0.4933, 0.5081, 0.0894], ["Ge", 0.7423, 0.7541, 0.0859], ["Ge", 0.3764, 0.1284, 0.0387], ["Ge", 0.3482, 0.6048, 0.0452], ["Ge", 0.866, 0.1254, 0.0407], ["Ge", 0.8637, 0.6244, 0.0423], ["Si", 0.1297, 0.3944, 0.0388], ["Si", 0.1183, 0.8785, 0.037], ["Si", 0.6199, 0.3893, 0.0481], ["Si", 0.6219, 0.8783, 0.0396], ["Si", 0.2764, 0.9748, 0.999], ["Si", 0.2536, 0.4654, 0.9827], ["Si", 0.7621, 0.9861, 0.9975], ["Si", 0.7419, 0.4933, 0.0015], ["Ge", 0.9654, 0.2887, 0.0006], ["Ge", 0.9573, 0.7658, 0.9948], ["Ge", 0.489, 0.2956, 0.9994], ["Ge", 0.4704, 0.7472, 0.0061], ["O", 0.5505, 0.9889, 0.495], ["O", 0.2075, 0.0985, 0.7936], ["O", 0.5456, 0.1759, 0.7119], ["O", 0.5331, 0.9655, 0.9012], ["Zr", 0.2531, 0.2113, 0.8434], ["Ga", 0.0797, 0.548, 0.6086], ["O", 0.41, 0.2725, 0.5385], ["O", 0.9052, 0.6932, 0.8498], ["O", 0.3677, 0.0252, 0.6341], ["O", 0.0347, 0.2159, 0.7363], ["O", 0.675, 0.1909, 0.4719], ["O", 0.3768, 0.3641, 0.4553], ["Zr", 0.8867, 0.1512, 0.7564], ["Zr", 0.4232, 0.5339, 0.8457], ["O", 0.2269, 0.6027, 0.9674], ["O", 0.5764, 0.1259, 0.5695], ["Ga", 0.3309, 0.4196, 0.756], ["O", 0.9445, 0.6766, 0.9499], ["O", 0.7074, 0.6245, 0.5619], ["O", 0.4623, 0.9756, 0.7172], ["O", 0.867, 0.3681, 0.4566], ["O", 0.4328, 0.6776, 0.8024], ["Ga", 0.2949, 0.6112, 0.6816], ["O", 0.9795, 0.9445, 0.8492], ["Ga", 0.6728, 0.2358, 0.5991], ["O", 0.156, 0.8673, 0.609], ["O", 0.9454, 0.2774, 0.6124], ["O", 0.8185, 0.3736, 0.9846], ["O", 0.1402, 0.0797, 0.8726], ["Ga", 0.6259, 0.6248, 0.5097], ["O", 0.3113, 0.8841, 0.8858], ["O", 0.5731, 0.6848, 0.8702], ["O", 0.0516, 0.0026, 0.5512], ["O", 0.8897, 0.9584, 0.6271], ["O", 0.2024, 0.1992, 0.5737], ["Ga", 0.3744, 0.0152, 0.911], ["Ga", 0.6575, 0.106, 0.5192], ["O", 0.3776, 0.1634, 0.8886], ["O", 0.6838, 0.5573, 0.9617], ["O", 0.1691, 0.4053, 0.6178], ["O", 0.398, 0.4948, 0.6628], ["O", 0.8215, 0.7653, 0.6987], ["Ga", 0.8504, 0.9232, 0.5706], ["Ga", 0.5766, 0.599, 0.9213], ["Ga", 0.0002, 0.665, 0.8972], ["O", 0.35, 0.8497, 0.9864], ["O", 0.7901, 0.2564, 0.7242], ["Ga", 0.1508, 0.904, 0.8621], ["Ga", 0.2717, 0.6955, 0.7852], ["O", 0.7486, 0.2966, 0.5547], ["O", 0.1214, 0.7764, 0.8999], ["O", 0.3703, 0.3575, 0.8571], ["O", 0.4717, 0.4432, 0.7853], ["Zr", 0.3861, 0.1441, 0.5773], ["O", 0.2435, 0.0596, 0.7178], ["O", 0.267, 0.6411, 0.4817], ["O", 0.8046, 0.8001, 0.7885], ["O", 0.7093, 0.145, 0.6458], ["O", 0.6206, 0.6341, 0.6446], ["Ga", 0.111, 0.46, 0.8289], ["Ga", 0.0771, 0.3767, 0.9143], ["O", 0.5665, 0.2801, 0.9498], ["O", 0.4262, 0.8377, 0.5826], ["Ga", 0.57, 0.847, 0.862], ["O", 0.9559, 0.4998, 0.5666], ["Zr", 0.5817, 0.0412, 0.7596], ["O", 0.7083, 0.0673, 0.9594], ["O", 0.0151, 0.558, 0.4813], ["O", 0.3367, 0.6137, 0.8904], ["Ga", 0.7452, 0.9916, 0.6579], ["Ga", 0.4002, 0.4295, 0.526], ["O", 0.0353, 0.0516, 0.4727], ["Ga", 0.6278, 0.4512, 0.7675], ["O", 0.1804, 0.8379, 0.8087], ["O", 0.2752, 0.8075, 0.7409], ["O", 0.1392, 0.6487, 0.5643], ["O", 0.6348, 0.8698, 0.6497], ["O", 0.3275, 0.0082, 0.5364], ["O", 0.8714, 0.8655, 0.4546], ["O", 0.204, 0.3744, 0.9474], ["O", 0.3843, 0.8669, 0.4645], ["O", 0.8441, 0.1239, 0.8969], ["O", 0.9809, 0.6636, 0.7481], ["O", 0.8219, 0.3791, 0.8846], ["Zr", 0.5907, 0.7579, 0.5916], ["O", 0.288, 0.5712, 0.7371], ["Ga", 0.9763, 0.1059, 0.8618], ["Ga", 0.6662, 0.7435, 0.6842], ["Ga", 0.8581, 0.3606, 0.8296], ["O", 0.2145, 0.342, 0.7906], ["O", 0.0604, 0.8671, 0.6905], ["Ga", 0.1883, 0.2132, 0.7488], ["O", 0.7053, 0.3488, 0.8052], ["O", 0.2683, 0.0384, 0.9544], ["O", 0.5691, 0.8788, 0.8034], ["O", 0.0006, 0.2654, 0.5247], ["O", 0.6327, 0.2014, 0.8803], ["Ga", 0.6396, 0.2044, 0.8226], ["Zr", 0.7752, 0.2716, 0.9266], ["O", 0.7292, 0.8989, 0.8732], ["O", 0.2269, 0.4302, 0.5208], ["O", 0.9725, 0.2754, 0.9435], ["O", 0.6249, 0.3514, 0.6377], ["Ga", 0.8993, 0.3452, 0.5642], ["O", 0.754, 0.9975, 0.7181], ["Ga", 0.6898, 0.036, 0.9026], ["O", 0.0573, 0.5168, 0.8851], ["O", 0.1715, 0.8465, 0.5032], ["Ga", 0.6678, 0.2677, 0.6882], ["O", 0.9728, 0.9766, 0.7576], ["O", 0.5548, 0.7395, 0.7267], ["Zr", 0.9986, 0.7003, 0.688], ["O", 0.7229, 0.6519, 0.4672], ["O", 0.932, 0.7839, 0.5577], ["Ga", 0.0553, 0.9696, 0.6426], ["O", 0.2208, 0.1816, 0.4841], ["O", 0.3624, 0.7588, 0.6631], ["Zr", 0.2867, 0.7309, 0.9282], ["Ga", 0.1675, 0.2819, 0.5265], ["Ga", 0.4843, 0.2986, 0.8976], ["O", 0.4146, 0.4953, 0.578], ["O", 0.2343, 0.5633, 0.8181], ["Ga", 0.4156, 0.8251, 0.7125], ["Ga", 0.8777, 0.6325, 0.7931], ["Ga", 0.8534, 0.8485, 0.8415], ["O", 0.6977, 0.8746, 0.5722], ["O", 0.8578, 0.8885, 0.9809], ["Ga", 0.1487, 0.5728, 0.5124], ["O", 0.5189, 0.5044, 0.4917], ["O", 0.1184, 0.1132, 0.651], ["O", 0.1441, 0.6139, 0.6609], ["O", 0.9357, 0.6363, 0.6304], ["O", 0.4774, 0.7014, 0.9513], ["Ga", 0.1787, 0.0128, 0.5092], ["O", 0.3819, 0.252, 0.6318], ["O", 0.529, 0.7424, 0.5278], ["Ga", 0.8512, 0.8769, 0.7411], ["O", 0.7005, 0.5957, 0.7837], ["O", 0.112, 0.3135, 0.8619], ["O", 0.8123, 0.0497, 0.5341], ["Ga", 0.4351, 0.8801, 0.5236], ["O", 0.501, 0.1474, 0.7992], ["Ga", 0.0979, 0.8134, 0.5559], ["Ga", 0.3165, 0.8739, 0.6223], ["Ga", 0.099, 0.2416, 0.6182], ["Zr", 0.3811, 0.1356, 0.6856], ["Zr", 0.1563, 0.9483, 0.7563], ["Ga", 0.5637, 0.4881, 0.6607], ["Ga", 0.9572, 0.1084, 0.52], ["Ga", 0.3374, 0.407, 0.617], ["O", 0.3934, 0.4185, 0.9852], ["O", 0.731, 0.0912, 0.7943], ["O", 0.5417, 0.4622, 0.891], ["O", 0.3124, 0.2885, 0.7195], ["O", 0.9514, 0.4776, 0.8063], ["O", 0.6245, 0.4328, 0.7112], ["Ga", 0.8668, 0.6368, 0.5758], ["O", 0.9262, 0.2115, 0.8187], ["Ga", 0.5854, 0.7214, 0.7843]]}, "definitions": "The barrier for holes is the channel's valence edge less the insulator's, and that for electrons is the insulator's conduction edge less the channel's. By our own rule, the glass's valence edge passes over one filled level for every 20 anions, which in oxides usually puts it 0.2 to 0.7 eV under the highest, and with nitrogen can put it further. Its conduction edge passes over up to as many empty levels that are spread over fewer than ten atoms.", "run_times": ["r²SCAN and HSE06 on the channel's crystal in our DFT code (8 atoms): 227 s on 16 vCPUs (AMD EPYC).", "melt, quench and vibrations of the glass with PET-MAD, 6 runs (117 atoms): 2,547 to 2,969 s each on 4 vCPUs (AMD EPYC).", "r²SCAN relaxation of the glass in our DFT code, 6 runs (117 atoms): 190 to 483 s each on 16 vCPUs (AMD EPYC, Intel Xeon).", "levels of the glass in our DFT code, once with HSE06 and twice with dielectric-dependent PBE0, 6 runs (117 atoms): 322 to 690 s each on 16 vCPUs (AMD EPYC, Intel Xeon).", "melt and quench of the insulator on the channel with PET-MAD, 10 runs (247 atoms): 619 to 1,587 s each on 16 vCPUs (AMD EPYC, Intel Xeon).", "r²SCAN relaxation of the stack in our DFT code, 10 runs (247 atoms): 268 to 1,060 s each on 16 vCPUs (Intel Xeon)."]}